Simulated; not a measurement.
{"molecule": "Hf(NCO)4", "what": "The cross section and rate for the ionisation of tetrakis(isocyanato)hafnium by electrons, with its polarisability, in the gas", "formula": "C4HfN4O4", "ligands": {"NCO": "isocyanato"}, "about": "Each species is calculated as one molecule in vacuum, in its lowest form found. Molecules are chosen to fill series, and some have never been made.", "series": ["The ions of M(NCO)4, in the gas", "The ions of HfX4, in the gas", "The ions of HfCl₄₋ₙ(NCO)ₙ, in the gas", "The ions of Hf(NCO)ₙ, in the gas"], "method": {"structure": "The lowest form found of the neutral, a singlet, from starts that the learned potential OrbMol-v2 proposed. It was relaxed in ωB97X-D3(BJ), in PySCF.", "cross_section": "The binary-encounter-Bethe (BEB) model of Kim and Rudd (Phys. Rev. A 50, 3954), a formula with no fitted constant, on the binding and kinetic energies of Hartree–Fock orbitals from PySCF 2.15.1. Those are in def2-TZVP. The level with the largest share (98%) of the orbital that ωB97X-D3(BJ)'s ion lacks is moved to ωB97M-V's vertical ionisation energy, as is any that lies above that, and the others keep Hartree–Fock's energies, which are often too deep. The rates depend strongly on those levels, so they're rougher than the peak. It's the total over all the ions that a collision gives, but leaves out excitation followed by autoionisation. Orbitals of like energies are listed together. Atoms beyond Ne have that basis uncontracted, and SBKJC core potentials, after Huo and Kim (Chem. Phys. Lett. 319, 576). Ionisation from those cores is left out.", "on_G₀W₀'s_levels": "The same sum, on ωB97X-D3(BJ)'s orbitals in that basis, with their binding energies from PySCF's G₀W₀ (density-fitted, by analytic continuation), and with no level moved. Each estimates a band of the photoelectron spectrum, without spin–orbit coupling, though beyond about 20 eV a real band often breaks up into satellites. Levels that DFT puts deeper than 40 eV only keep DFT's energies, and are marked so. A level's make-up is Löwdin's, in the free atoms' orbitals.", "dipole_and_polarisability": "ωB97M-V without its VV10 term, in PySCF, with all electrons in x2c-TZVPPall and diffuse functions. The polarisability is the electronic part alone, from the dipole in small static fields."}, "checks_against_measurements": ["On 1 measured peak cross section of a transition metal's compound, BEB on Hartree–Fock's levels is off by 0.30 Å² (2.0%), but that is too few to judge. BEB on G₀W₀'s levels is off by 9.7%.", "The rates, and the cross sections away from the peak, aren't checked.", "On 23 measured first photoelectron bands of transition metals' compounds (mostly closed shells), G₀W₀ is off by a mean of 0.25 eV (2.6%) and at most 0.7 eV, which passes the limit of 5% that was set beforehand. Their deeper levels aren't checked.", "On 16 measured polarisabilities (of hydrides, halides, three metallocenes and OsO4), ωB97M-V is off by a mean of 0.31 Å³ (3.6%), which passes the limit of 6% that was set beforehand, as do its trends. It had no case like this one, so this counts as unchecked."], "vertical_ionisation_energy_eV": {"ωB97M-V": 11.18, "PBE0-D3(BJ)": 10.61, "r²SCAN-D4": 10.09, "B2GP-PLYP-D3(BJ)": 10.92}, "Hartree–Fock_orbitals_[binding_eV,kinetic_eV,electrons]": [[12.4, 50.6, 6, "moved to the ionisation energy"], [13.0, 48.0, 6], [13.4, 47.2, 4], [18.1, 46.6, 16], [19.1, 57.2, 6], [19.7, 59.7, 2], [20.8, 68.9, 6], [21.2, 60.9, 2], [34.1, 59.8, 8], [40.4, 75.2, 8], [47.2, 43.1, 6], [83.8, 33.2, 2], [310.8, 435.9, 8], [424.3, 601.8, 8], [561.3, 794.4, 8]], "BEB_cross_section_Å²": {"12 eV": 0.183, "15 eV": 1.39, "20 eV": 4.1, "30 eV": 10.1, "50 eV": 16.0, "70 eV": 18.1, "100 eV": 18.7, "200 eV": 16.2, "500 eV": 10.1, "1000 eV": 6.3}, "its_peak": {"eV": 96, "Å²": 18.8}, "BEB_rate_coefficient_for_Maxwellian_electrons_m³_per_s": {"kT = 2 eV": {"value": 1.9e-16, "with_the_methods'_highest_and_lowest_ionisation_energies": [1.9e-16, 3.1e-16]}, "kT = 3 eV": {"value": 1.9e-15, "with_the_methods'_highest_and_lowest_ionisation_energies": [1.9e-15, 2.6e-15]}, "kT = 5 eV": {"value": 1.6e-14, "with_the_methods'_highest_and_lowest_ionisation_energies": [1.6e-14, 1.9e-14]}, "kT = 10 eV": {"value": 9.8e-14, "with_the_methods'_highest_and_lowest_ionisation_energies": [9.8e-14, 1.1e-13]}}, "on_G₀W₀'s_levels": {"G₀W₀_levels_[binding_eV,kinetic_eV,electrons,make-up]": [[11.4, 54.1, 6, "60% N 2p, 37% O 2p"], [11.9, 51.0, 6, "57% N 2p, 37% O 2p"], [12.3, 49.9, 4, "48% N 2p, 38% O 2p"], [16.3, 46.6, 16, "41% O 2p, 37% C 2p"], [16.7, 58.7, 6, "39% N 2p, 28% O 2p"], [17.3, 64.4, 2, "51% O 2p, 21% N 2p"], [18.1, 68.6, 6, "43% O 2p"], [18.4, 57.6, 2, "39% N 2p"], [28.9, 61.4, 8, "44% N 2s, 27% C 2p"], [34.3, 76.4, 8, "55% O 2s"], [42.9, 43.1, 6, "96% Hf 5p", "DFT's"], [75.1, 33.6, 2, "96% Hf 5s", "DFT's"], [283.9, 435.2, 8, "99% C 1s", "DFT's"], [393.0, 601.2, 8, "100% N 1s", "DFT's"], [524.7, 793.7, 8, "100% O 1s", "DFT's"]], "BEB_cross_section_Å²": {"12 eV": 0.142, "15 eV": 1.73, "20 eV": 5.56, "30 eV": 12.3, "50 eV": 18.9, "70 eV": 21.1, "100 eV": 21.6, "200 eV": 18.4, "500 eV": 11.4, "1000 eV": 7.07}, "its_peak": {"eV": 91, "Å²": 21.6}, "BEB_rate_coefficient_for_Maxwellian_electrons_m³_per_s": {"kT = 2 eV": 2.4e-16, "kT = 3 eV": 2.5e-15, "kT = 5 eV": 2e-14, "kT = 10 eV": 1.2e-13}, "agreement": "Its first level, at 11.38 eV, is 2% above ωB97M-V's vertical ionisation energy. Its peak is 15% above that on Hartree–Fock's levels, and its rate at kT = 3 eV is 29% above theirs."}, "in_ωB97M-V": {"dipole_moment_D": 0.02, "mean_polarisability_Å³": 19.9}, "atoms_in_ωB97X-D3(BJ)_Å": "Hf 0.000 0.000 0.000; O -4.295 -0.932 0.104; C -3.156 -0.680 0.076; N -1.980 -0.420 0.048; O 1.927 -1.662 3.585; C 1.417 -1.220 2.634; N 0.890 -0.762 1.652; O 1.778 -1.799 -3.596; C 1.308 -1.322 -2.641; N 0.822 -0.828 -1.655; O 0.574 4.357 -0.120; C 0.422 3.201 -0.085; N 0.266 2.007 -0.049", "run_times": ["ωB97X-D3(BJ) relaxations of a neutral species, with its vibrations, and its single points in four functionals and with spin–orbit coupling, and its ions at that structure, its Hartree–Fock orbitals and its dipole in small fields, in PySCF (13 atoms): 1,604 s on 16 vCPUs (AMD EPYC).", "ωB97X-D3(BJ) single points of a neutral and its cation, with the neutral's Hartree–Fock orbitals and G0W0 levels, in PySCF (13 atoms): 288 s on 16 vCPUs (AMD EPYC)."]}